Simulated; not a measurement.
{"formula": "Ta6C5", "space_group": "P3_112", "property": "electric field gradients and quadrupole couplings", "method": {"name": "r²SCAN", "program": "dft", "known_error": "In our tests on 74 crystals, 83 quadrupole couplings of various elements lay typically 10% from the measured ones, and within 25% four times in five, though small ones can be far off."}, "notes": ["The gradients are for atoms at rest. Vzz is the tensor's principal value of largest size. A coupling is the size of eQVzz/h, for the isotope's tabulated quadrupole moment Q (Stone, IAEA, INDC(NDS)-0833, 2021). A site's number counts its element's sites in the structure's order.", "Spin–orbit coupling is left out, which can move the gradients at and beside Ta. In our tests it moved some heavy elements' by next to nothing, and Bi's in Bi₂Se₃ by over half."], "values": {"sites": {"Ta1": {"Vzz_1e21_V_per_m2": 14.4, "asymmetry": 0.15, "Vzz_axis": "towards a neighbouring C", "isotope": "181Ta", "quadrupole_coupling_size_MHz": 1107, "highest_NQR_line_MHz": 237}, "Ta2": {"Vzz_1e21_V_per_m2": 13.3, "asymmetry": 0.31, "Vzz_axis": "towards a neighbouring C", "isotope": "181Ta", "quadrupole_coupling_size_MHz": 1021, "highest_NQR_line_MHz": 217}, "Ta3": {"Vzz_1e21_V_per_m2": 15.5, "asymmetry": 0.13, "Vzz_axis": "towards a neighbouring C", "isotope": "181Ta", "quadrupole_coupling_size_MHz": 1188, "highest_NQR_line_MHz": 254}, "C1": {"Vzz_1e21_V_per_m2": 0.27, "asymmetry": 0.11}, "C2": {"Vzz_1e21_V_per_m2": 0.25, "asymmetry": 0.19}, "C3": {"Vzz_1e21_V_per_m2": -0.52, "asymmetry": 0.41}, "C4": {"Vzz_1e21_V_per_m2": -0.38, "asymmetry": 0.12}, "C5": {"Vzz_1e21_V_per_m2": 0.3, "asymmetry": 0.63}}}, "structure": {"cell": {"a": 5.452, "c": 15.368}, "sites": [["Ta", "6c", 0.0962, 0.2077, 0.9174], ["Ta", "6c", 0.0943, 0.5408, 0.2542], ["Ta", "6c", 0.4429, 0.205, 0.7496], ["C", "3a", 0.11, 0.89, "1/3"], ["C", "3a", 0.4438, 0.5562, "1/3"], ["C", "3a", 0.7772, 0.2228, "1/3"], ["C", "3b", 0.1137, 0.8863, "5/6"], ["C", "3b", 0.778, 0.222, "5/6"]], "relaxed_in": "r²SCAN", "starting_structure": "a guess, made by putting other elements into another crystal's structure, and relaxing or resizing it with learned potentials"}, "ground_state": {"method": "r²SCAN", "program": "dft", "energy_above_hull_meV_per_atom": 0, "magnetic_order": "none"}, "notes_on_the_results": {"notes": ["By Löwdin's projections, Ta1's d orbitals hold 3.87 electrons, and dxy + dx²−y² − (dxz + dyz)/2 − dz² is −0.08, with z along the axis of Vzz; Ta2's d orbitals hold 3.83 electrons, and dxy + dx²−y² − (dxz + dyz)/2 − dz² is −0.09, with z along the axis of Vzz; Ta3's d orbitals hold 3.87 electrons, and dxy + dx²−y² − (dxz + dyz)/2 − dz² is −0.08, with z along the axis of Vzz. These counts move charge from anions to cations, so they compare only between sites with like neighbours, and to about 0.03 electron. A positive imbalance makes Vzz more positive, but uneven p orbitals, which aren't counted, often outweigh it.", "At C1, C2, C3, C4 and C5, a coarser mesh of k-points may change the gradient by up to a quarter, or by 0.04 × 10²¹ V/m² where it is small."]}, "run_times": {"this_property": ["r²SCAN single point with electric field gradients, 2 runs (33 atoms): 17 s (147 k-points) and 20 s (324 k-points) on 16 vCPUs (AMD EPYC).", "r²SCAN single point (33 atoms, 294 k-points): 41 s on 16 vCPUs (AMD EPYC).", "Together these used 21 vCPU-minutes."]}}